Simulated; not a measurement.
{"formula": "Cu2CdGeTe2Se2", "space_group": "C2", "property": "spin–orbit splittings at the band edges", "method": {"name": "r²SCAN with spin–orbit coupling", "program": "dft", "known_error": "In our tests on 11 semiconductors with no atom heavier than tellurium, r²SCAN's split-off energies were typically 5% under the measured ones (in Carrier and Wei, arXiv:cond-mat/0403409), while its gaps are usually too narrow, and its spin splittings have had only one test against measurement (Sakano et al., arXiv:1205.3005)."}, "notes": ["The bands, and so the gap, were made self-consistent with spin–orbit coupling, with no atom moved.", "Coordinates of k are in the reciprocal axes of the conventional cell.", "The remaining notes are on the crystal's structure and ground state.", "The ground state's two gaps alone don't show whether spin–orbit coupling has inverted the bands.", "r²SCAN+rVV10 puts Cu's and Ag's filled d levels too high, so such a compound's gap is typically 0.6 to 1.1 eV too narrow, and can close."], "caution": "Some of these results are doubtful; see the notes after them.", "values": {"r²SCAN_gap_without_the_coupling_eV": 0.2, "r²SCAN_gap_with_the_coupling_eV": 0.12, "valence_top_at": "near k = (0.01, 0, 0.01)", "conduction_bottom_at": "near k = (0.01, 0, 0.01)", "valence_spin_splitting_meV": 49, "valence_spin_splitting_coefficient_α_eV_Å": 2.0, "conduction_spin_splitting_meV": 37, "conduction_spin_splitting_coefficient_α_eV_Å": 2.1}, "structure": {"cell": {"a": 12.835, "b": 5.953, "c": 5.943, "beta": 116.65}, "sites": [["Cu", "4c", 0.2498, 0, 0.2764], ["Cd", "2a", 0, 0.4912, 0], ["Ge", "2b", 0, 0.0285, 0.5], ["Te", "4c", 0.1401, 0.7749, 0.8708], ["Se", "4c", 0.1336, 0.2421, 0.3976]], "relaxed_in": "r²SCAN+rVV10", "starting_structure": "a calculated one from the Open Quantum Materials Database"}, "ground_state": {"method": "r²SCAN+rVV10", "program": "dft", "energy_above_hull_meV_per_atom": 21, "magnetic_order": "none"}, "notes_on_the_results": {"notes": ["In so narrow a gap the coupling may have inverted the bands, which this calculation doesn't check.", "r²SCAN's gap with the coupling, 0.12 eV, is well under HSE06's with spin–orbit coupling, 0.66, which can make the spin splittings many times too large.", "Without the coupling, the valence edge at Γ has three levels within 108 meV. With it, the second pair of levels there lies 78 meV lower than the first, and the third 349 meV lower. The closest fit to one threefold level has a split-off energy of 301 meV. That doesn't count as a value, since the coupling may have carried them past the other edge.", "Without the coupling, the conduction edge isn't a threefold level that lies clear of the other bands, so it gets no split-off energy.", "Spins at the valence edge: the band's two branches lie 49 meV apart. The edge lies 0.017 Å⁻¹ from Γ, where time reversal makes them meet, and 14 meV higher than the band there. Near Γ they part by 2αk, with a linear coefficient α of 2.02 eV Å roughly along [1 0 3], 1.08 along [2 0 −3], and next to nothing at right angles to both. The spins mix Rashba's pattern with Dresselhaus's. Their component along any one axis makes up at most 89% of their squared length, with each direction of k weighted by its splitting squared. By the same measure, Rashba's pattern makes up 79%. But the spin–orbit field that splits the branches keeps less to one axis than the spins do, since they follow it more fully along some axes than along others. The field's share, which is the largest α² over the sum of α² along α's three principal axes, is 78%, and counts as the overall share.", "Spins at the conduction edge: the band's two branches lie 37 meV apart. The edge lies 0.010 Å⁻¹ from Γ, where time reversal makes them meet, and 10.0 meV lower than the band there. Near Γ they part by 2αk, with a linear coefficient α of 2.07 eV Å roughly along [2 0 3], 1.11 roughly along [1 0 −3], and next to nothing at right angles to both. The spins circle round the point at right angles to k, in Rashba's pattern. Their component along any one axis makes up at most 81% of their squared length, with each direction of k weighted by its splitting squared. By the same measure, Rashba's pattern makes up 90%. But the spin–orbit field that splits the branches keeps less to one axis than the spins do, since they follow it more fully along some axes than along others. The field's share, which is the largest α² over the sum of α² along α's three principal axes, is 77%, and counts as the overall share."]}, "run_times": {"this_property": ["r²SCAN single point, 2 runs (8 atoms): 12 s (48 k-points) and 20 s (200 k-points) on 4 vCPUs (AMD EPYC).", "r²SCAN single point with band energies (8 atoms, 135 k-points, bands at 179 k-points): 12 s on 16 vCPUs (Intel Xeon).", "r²SCAN single point with band energies (8 atoms, 135 k-points, bands at 5 k-points): 14 s on 4 vCPUs (AMD EPYC).", "r²SCAN+SOC single point with band energies (8 atoms, 75 k-points, with a search for the band edges over many further k-points): 66 s on 16 vCPUs (AMD EPYC).", "Together these used 24 vCPU-minutes."]}}